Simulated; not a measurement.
{"subject": "Diffusion of one Au adatom at a B step (with a triangular microfacet) of Pt(111)", "series": ["Adatoms at a B step (with a triangular microfacet) of Pt(111), in which the adatom changes", "Au adatoms at a B step (with a triangular microfacet) of metals' close-packed faces, in which the substrate's metal changes"], "substrate": "The cell has Pt₉₆ and one adatom, in 11.08 × 13.00 Å at 90°, and is 25.1 Å high. It was cut from the fcc crystal (a = 3.918 Å in PBEsol), with close-packed rows along x, and its lowest 48 atoms are held. The slab is the vicinal (3 3 2) face, whose straight steps have no kinks and lie only five or six rows apart. The clean slab was relaxed in each semilocal method, also from one random shake, which found nothing lower by over 0.02 eV. No other reconstruction was tried, whatever the real face does.", "method": {"PBEsol": "Plane-wave PAW in the DFT code, with a cutoff of 420 eV (the middle of a smooth one), 3 × 3 k-points centred on Γ, Gaussian smearing of 0.15 eV extrapolated to zero, and a dipole correction. Sites and saddles were run without spin, unless a test of each found a lower magnetic state. Each site and saddle is converged to 0.03 eV/Å on DFT's own forces, and each saddle's DFT curvature along its path is negative or nearly zero, unless a doubt says otherwise. Forces had an SCF tolerance of 1e-6 eV an atom, which is looser than the default. Each energy had the default, and the program's search for lower electronic states. In a magnetic slab that search keeps the order of the slab's moments.", "r²SCAN+rVV10": "Converged in the same way at its own lattice constant (+0.2%), with a cutoff of 570 eV. Its points began at PBEsol's, and it had no search of its own for other sites or paths.", "RPBE": "Converged in the same way at its own lattice constant (+1.9%), with a cutoff of 420 eV. Its points began at PBEsol's, and it had no search of its own for other sites or paths.", "search": "The learned potential PET-MAD-S v1.6.0 and then PET-OMAD-S v1.0.0, corrected to this case's 30 PBEsol points, proposed the structures. From 18 unlike places it found 8 sites and traced 4 paths between sites, and 3 exchanges with one surface atom, of which DFT followed the lowest if it came within about 0.6 eV of the hops. Every energy here is DFT's, but which sites a saddle joins, and the stability of each point in other directions, rest on that corrected potential. An exchange that DFT didn't follow can still end far below the adatom's lowest site.", "left_out": "The energies have no zero-point or thermal part, and no spin–orbit coupling. The cell is neutral, and the surface has no defects but those named."}, "known_errors": ["Against 5 measured barriers along steps, r²SCAN+rVV10's median error is 35% (0.27 eV), and against 10 measured Ehrlich–Schwoebel barriers it is 0.15 eV (120% of their mean size), with 0.68 eV the worst. PBEsol's are 39% and 136%, and RPBE's 30% and 98%. Always guessing the median measured value would err by 18% and 0.05 eV (44%), so both miss our marks. It was noticed afterwards that one measured descent probably counts from a trap at the step's brink. Counted so, r²SCAN+rVV10's median error falls to 0.10 eV (85%), which still misses. Real steps have kinks, at which descent can be easier. On flat faces, mostly of metals, r²SCAN+rVV10's barriers have a median error of 26% against 87 measurements, which misses our mark of 20%.", "Against 26 measured adsorption energies of metal atoms, nearly all on metals, r²SCAN+rVV10's median error is 26% (0.53 eV; always guessing the measured median gives 15%), and it binds too strongly in 21. That misses our mark of 10%.", "A harder search from other starts, begun on another potential, was made for 7 random cases of this sort (1 slower one had not ended, and may do worse). It changed none of 27 barriers by over 0.03 eV, and 1 more had a value in only one of the searches. Rearranged structures are only met by chance, and it met one over 0.1 eV below the usual search's lowest in none of those cases.", "In 4 random cases at steps, one more layer with a finer k-mesh and more vacuum changed barriers by a mean of 0.02 eV (4% of their mean size) and at most 0.05 eV, and adsorption energies by a mean of 0.01 eV (1% or less of their mean size) and at most 0.01 eV. It changed one case's Ehrlich–Schwoebel barriers by more, from +0.09 to -0.06 eV by a hop, and from -0.07 to -0.16 by exchange. Wider terraces weren't tried. "], "meanings": "An adsorption energy is from the clean slab and the free atom, and is negative where the atom binds. The terrace's hop runs along the step, between the first and second rows behind the edge's own. A barrier for descending counts from the lowest site at the brink, or from the terrace's if the brink has none. An Ehrlich–Schwoebel barrier is the descent's saddle less that of the terrace's hop. In an exchange the adatom takes the place of an atom of the edge, and pushes it out to the step's foot. Exchange on the terrace and along the foot isn't covered, though on some (100) faces it is the terrace's easier move.", "doubts": ["Some of these results are doubtful; see the notes after them."], "energies_eV": {"barrier for hopping on the terrace": {"PBEsol": 0.163, "r²SCAN+rVV10": 0.158, "RPBE": 0.129}, "barrier for hopping along the step's foot": {"PBEsol": 0.493, "r²SCAN+rVV10": 0.451, "RPBE": 0.328}, "barrier for descending by a hop": {"PBEsol": 0.328, "r²SCAN+rVV10": 0.353, "RPBE": 0.219}, "Ehrlich–Schwoebel barrier, by a hop": {"PBEsol": -0.016, "r²SCAN+rVV10": 0.034, "RPBE": -0.089}, "adsorption energy at the step's foot": {"PBEsol": -3.795, "r²SCAN+rVV10": -3.902, "RPBE": -2.583}}, "agreement_between_methods": ["The barrier for hopping along the step's foot spans 0.165 eV among these 3 methods, or 39% of their mean size.", "They disagree on the sign of the Ehrlich–Schwoebel barrier, by a hop.", "The adsorption energy at the step's foot spans 1.319 eV among these 3 methods, or 38% of their mean size."], "rates_per_second": {"about": "At 25, 100, 250 and 400 °C, for crossing one copy of that saddle from the site that its barrier counts from, by transition-state theory with no tunnelling or recrossing. Every method takes PBEsol's prefactors, which treat the adatom alone, on a held slab, as a quantum harmonic oscillator. The prefactors haven't been checked against measurements, and an error of 0.1 eV in a barrier changes a rate 49-fold at 25 °C and 5.6-fold at 400 °C.", "hopping on the terrace": {"prefactor": "1.3e12, 1.3e12, 1.3e12, 1.3e12 (from vibrations of 1.6, 1.8 and 3.7 THz at the site, and 2.1 and 3.8 THz across the saddle)", "note": "The barrier is under 3 kT from 250 °C in RPBE, and from 400 °C in PBEsol and r²SCAN+rVV10. The motion is then no longer by separate hops, and the rate is only a scale.", "PBEsol": "2.3e9, 8.2e9, 3.5e10, 7.9e10", "r²SCAN+rVV10": "2.8e9, 9.6e9, 3.9e10, 8.6e10", "RPBE": "8.6e9, 2.4e10, 7.5e10, 1.4e11", "fastest_over_slowest": "3.8, 2.9, 2.1, 1.8"}, "hopping along the step's foot": {"prefactor": "1.6e12, 1.6e12, 1.6e12, 1.6e12 (from vibrations of 1.7, 2.7 and 3.3 THz at the site, and 3.0 and 3.3 THz across the saddle)", "PBEsol": "7.4e3, 3.5e5, 2.9e7, 3.3e8", "r²SCAN+rVV10": "3.8e4, 1.3e6, 7.2e7, 6.7e8", "RPBE": "4.6e6, 6.0e7, 1.1e9, 5.6e9", "fastest_over_slowest": "6.2e2, 1.7e2, 39, 17"}, "descending by a hop": {"prefactor": "1.5e12, 1.5e12, 1.5e12, 1.5e12 (from vibrations of 1.7, 1.8 and 3.7 THz at the site, and 2.0 and 3.7 THz across the saddle)", "PBEsol": "4.4e6, 5.7e7, 1.1e9, 5.4e9", "r²SCAN+rVV10": "1.7e6, 2.6e7, 6.1e8, 3.5e9", "RPBE": "3.1e8, 1.7e9, 1.2e10, 3.5e10", "fastest_over_slowest": "1.8e2, 65, 20, 10"}}, "sites_and_saddles_in_PBEsol": {"terrace site": {"nearest_neighbours_A": "2 Pt at 2.65, 1 Pt at 2.67", "distance_beyond_the_edge's_row_A": -2.96, "height_over_the_edge's_row_A": 2.22, "most_displaced_atom_of_the_slab": "Pt, by 0.08 Å", "adatom's_Bader_charge_e": 0.02, "adatom's_Hirshfeld_moment_muB": 0.0, "change_in_the_work_function_eV": -0.29, "atoms_around_the_adatom_A": "Au 0.00 0.00 0.00; Pt -1.46 1.06 -1.95; Pt 1.45 1.06 -1.95; Pt 0.00 -1.31 -2.33; Pt 0.00 3.32 -1.67; Pt 2.79 -1.27 -2.33; Pt -2.79 -1.27 -2.33"}, "saddle on the terrace": {"energy_over_the_terrace_site_eV": 0.163, "nearest_neighbours_A": "2 Pt at 2.60", "distance_beyond_the_edge's_row_A": -3.43, "height_over_the_edge's_row_A": 2.26, "most_displaced_atom_of_the_slab": "Pt, by 0.12 Å", "adatom's_Bader_charge_e": 0.02, "adatom's_Hirshfeld_moment_muB": 0.0, "change_in_the_work_function_eV": -0.28, "adatom's_rough_share_of_the_motion_along_the_path": 0.95, "atoms_around_the_adatom_A": "Au 0.00 0.00 0.00; Pt 0.68 1.57 -1.95; Pt -0.80 -0.85 -2.33; Pt 2.01 -0.80 -2.24; Pt -2.15 1.48 -1.87; Pt 0.62 -3.11 -2.68; Pt 3.43 1.50 -1.90"}, "site at the brink": {"energy_over_the_terrace_site_eV": -0.181, "nearest_neighbours_A": "3 Pt at 2.65", "distance_beyond_the_edge's_row_A": -0.61, "height_over_the_edge's_row_A": 2.13, "most_displaced_atom_of_the_slab": "Pt, by 0.11 Å", "adatom's_Bader_charge_e": -0.02, "adatom's_Hirshfeld_moment_muB": 0.0, "change_in_the_work_function_eV": -0.26, "atoms_around_the_adatom_A": "Au 0.00 0.00 0.00; Pt -1.46 1.04 -1.95; Pt 1.47 1.04 -1.95; Pt 0.00 -1.34 -2.29; Pt -2.78 -1.32 -2.27; Pt 2.78 -1.32 -2.27"}, "saddle of the descent by a hop": {"energy_over_the_terrace_site_eV": 0.147, "nearest_neighbours_A": "1 Pt at 2.59, 1 Pt at 2.60", "distance_beyond_the_edge's_row_A": 1.38, "height_over_the_edge's_row_A": 1.76, "most_displaced_atom_of_the_slab": "Pt, by 0.06 Å", "adatom's_Bader_charge_e": -0.04, "adatom's_Hirshfeld_moment_muB": 0.0, "change_in_the_work_function_eV": -0.14, "adatom's_rough_share_of_the_motion_along_the_path": 0.99, "atoms_around_the_adatom_A": "Au 0.00 0.00 0.00; Pt -1.41 -1.03 -1.92; Pt 1.41 -1.03 -1.92; Pt 0.00 0.48 -3.74; Pt 0.00 -3.32 -2.27; Pt -1.38 2.80 -3.40; Pt 1.38 2.80 -3.40; Pt -2.77 0.50 -3.72; Pt 2.77 0.50 -3.72"}, "site at the step's foot": {"nearest_neighbours_A": "1 Pt at 2.65, 2 Pt at 2.75, 2 Pt at 2.77", "distance_beyond_the_edge's_row_A": 2.43, "height_over_the_edge's_row_A": 0.09, "most_displaced_atom_of_the_slab": "Pt, by 0.26 Å", "adatom's_Bader_charge_e": -0.02, "adatom's_Hirshfeld_moment_muB": 0.0, "change_in_the_work_function_eV": -0.03, "atoms_around_the_adatom_A": "Au 0.00 0.00 0.00; Pt 0.00 -0.92 -2.49; Pt -1.40 -2.32 -0.46; Pt 1.40 -2.32 -0.46; Pt -1.40 1.48 -1.87; Pt 1.40 1.48 -1.87; Pt -2.79 -0.83 -2.28; Pt 2.79 -0.82 -2.28; Pt 0.00 3.77 -1.54"}, "saddle along the step's foot": {"energy_over_the_terrace_site_eV": -0.224, "nearest_neighbours_A": "1 Pt at 2.58, 1 Pt at 2.60, 2 Pt at 2.96", "distance_beyond_the_edge's_row_A": 2.51, "height_over_the_edge's_row_A": 0.25, "most_displaced_atom_of_the_slab": "Pt, by 0.12 Å", "adatom's_Bader_charge_e": 0.0, "adatom's_Hirshfeld_moment_muB": 0.0, "change_in_the_work_function_eV": -0.07, "adatom's_rough_share_of_the_motion_along_the_path": 0.94, "atoms_around_the_adatom_A": "Au 0.00 0.00 0.00; Pt 0.00 -2.51 -0.61; Pt 0.00 1.47 -2.14; Pt 1.39 -0.90 -2.45; Pt -1.39 -0.90 -2.45; Pt 2.78 -2.43 -0.67; Pt -2.78 -2.43 -0.67; Pt 2.78 1.43 -2.11; Pt -2.78 1.43 -2.11"}}, "clean_surface": {"work_function_eV": {"PBEsol": 5.6, "r²SCAN+rVV10": 5.59, "RPBE": 5.34}, "largest_Hirshfeld_moment_of_an_atom_muB": {"PBEsol": 0.0, "r²SCAN+rVV10": 0.35, "RPBE": 0.0}}, "free_atom": {"moment_muB": {"PBEsol": 1.0, "r²SCAN+rVV10": 1.0, "RPBE": 1.0}}, "notes_on_the_results": {"doubts": ["For the terrace site, saddle on the terrace, site at the brink, site at the step's foot, saddle along the step's foot and clean slab, the program warned in RPBE that it couldn't rule out a lower magnetic state.", "The clean slab is magnetic in r²SCAN+rVV10 (up to 0.35 μB on an atom), but not in PBEsol and RPBE. That magnetism may be an error of the functional, which its values then carry."]}, "run_times": ["r²SCAN+rVV10 relaxation of a bulk metal in the DFT code (1 atoms): 10 s on 8 vCPUs (AMD EPYC).", "r²SCAN+rVV10 relaxation of a clean slab (96 atoms): 3,255 s on 16 vCPUs (AMD EPYC).", "PBEsol relaxation of a bulk metal in the DFT code (1 atoms): 7 s on 8 vCPUs (AMD EPYC).", "PBEsol relaxation of a clean slab, 2 runs (96 atoms): 137 to 415 s each on 16 vCPUs (AMD EPYC).", "search for sites and paths on the learned potential PET-MAD-S v1.6.0 (97 atoms): 376 s on 8 vCPUs (AMD EPYC).", "PBEsol single points that steer the search in the DFT code, 5 runs (97 atoms): 217 to 511 s each on 16 vCPUs (AMD EPYC, Intel Xeon).", "search for sites and paths on the learned potential PET-OMAD-S v1.0.0, corrected to the DFT points so far, 3 runs (97 atoms): 137 to 319 s each on 8 vCPUs (AMD EPYC, Intel Xeon).", "PBEsol points that settle a minimum, and its search for lower states, in the DFT code, 3 runs (97 atoms): 377 to 732 s each on 16 vCPUs (AMD EPYC, Intel Xeon).", "PBEsol points that settle a saddle, and its search for lower states, in the DFT code, 3 runs (97 atoms): 424 to 592 s each on 16 vCPUs (AMD EPYC, Intel Xeon).", "PBEsol single point of a clean slab, with the search for lower states, in the DFT code (96 atoms): 382 s on 16 vCPUs (AMD EPYC).", "PBEsol states of a free atom in the DFT code (1 atoms): 10 s on 8 vCPUs (AMD EPYC).", "PBEsol single points for the adatom's vibrations in the DFT code, 6 runs (97 atoms): 225 to 666 s each on 16 vCPUs (AMD EPYC, Intel Xeon).", "r²SCAN+rVV10 single point of a clean slab, with the search for lower states, in the DFT code (96 atoms): 2,962 s on 16 vCPUs (AMD EPYC).", "r²SCAN+rVV10 states of a free atom in the DFT code (1 atoms): 41 s on 8 vCPUs (AMD EPYC).", "r²SCAN+rVV10 points that settle a minimum, and its search for lower states, in the DFT code, 3 runs (97 atoms): 856 to 1,774 s each on 32 vCPUs (AMD EPYC, Intel Xeon).", "r²SCAN+rVV10 points that settle a saddle, and its search for lower states, in the DFT code, 3 runs (97 atoms): 1,247 to 19,167 s each on 32 vCPUs (AMD EPYC, Intel Xeon).", "RPBE relaxation of a bulk metal in the DFT code (1 atoms): 8 s on 8 vCPUs (AMD EPYC).", "RPBE relaxation of a clean slab, 2 runs (96 atoms): 187 to 917 s each on 16 vCPUs (AMD EPYC).", "RPBE single point of a clean slab, with the search for lower states, in the DFT code (96 atoms): 1,098 s on 16 vCPUs (AMD EPYC).", "RPBE states of a free atom in the DFT code (1 atoms): 9 s on 8 vCPUs (AMD EPYC).", "RPBE points that settle a minimum, and its search for lower states, in the DFT code, 3 runs (97 atoms): 1,210 to 2,552 s each on 16 vCPUs (AMD EPYC, Intel Xeon).", "RPBE points that settle a saddle, and its search for lower states, in the DFT code, 3 runs (97 atoms): 1,410 to 4,495 s each on 16 vCPUs (AMD EPYC, Intel Xeon)."]}